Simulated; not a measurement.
{"property": "hyperfine couplings of a paramagnetic defect, as ESR and ENDOR would see them", "host": "hexagonal La₂O₃", "formula": "La2O3", "defect": "Bi on a site of La", "symbol": "Bi_La", "charge": -1, "spin_S": "1/2", "method": "Every coupling is calculated by DFT, and not measured, in the plane-wave PAW program VASP 6.6.1 (a patched build), with the tensors as in Szász, Hornos, Marsman and Gali (Phys. Rev. B 88, 075202). Each is under its method's name: the screened hybrid HSE06; DD-PBE0, an unscreened hybrid with a share of 1/ε∞ = 0.225 of exact exchange (with ε∞ from r²SCAN in our DFT code); the meta-GGA r²SCAN; or the GGA PBEsol. With less exact exchange a trapped carrier tends to spread further. The cell has 120 sites, on r²SCAN's lattice from our DFT code, with the Γ point alone, a cutoff of 400 eV and the PAW files Bi_d, La_GW and O. The starting structure and the spin came from an earlier search over sites, shapes and spins, in r²SCAN and HSE06 in our DFT code. HSE06 relaxed it at that spin, aiming at forces under 0.05 eV/Å. Each method was then made self-consistent at that one structure and spin, from HSE06's orbitals. The contact term includes VASP's perturbative term for the core's polarisation at O, which VASP finds with a GGA's potential in every method. It leaves out the frozen core's polarisation at Bi and La. No quadrupole coupling is given for Bi and La, as the field gradient there depends too much on the PAW file or on spin–orbit coupling. The calculation is scalar-relativistic, with no spin–orbit coupling, and so has no g shift and no orbital term. It has no vibrations either. Nuclear spins, moments and abundances are from EasySpin's table, after Stone (IAEA INDC(NDS)-0658 and 0650).", "lab_check": "For nuclei other than transition-metal guests' own, the method passed its check against 73 measured couplings of 45 centres: HSE06's median error in a coupling's size was 7%, with 65 within 30%. DD-PBE0's was 7%, r²SCAN's 10% and PBEsol's 19%. HSE06's median error in 16 measured quadrupole couplings' sizes was 8%, and 58 of 71 centres had the point group of their source's model. Signs weren't checked, and many of the measured values were read from abstracts or from others' tables. Another 8 measured centres have no finished calculation.", "known_error": "In tests in HSE06 on a few centres, the largest coupling of the atom with the most spin changed by up to 7% in a cell twice as large (5 centres, in SiC, AlN, Si₃N₄ and HfO₂), by up to 3% with a higher cutoff and finer grids (9 centres), and by under 1% when relaxed further (10). In the first two of those tests, weaker couplings changed by up to 11% and 6%. All of those were at the Γ point. For five more centres in smaller cells of InGaZnO₄, In₂O₃ and ZnO, three of them at a mean-value point, the higher cutoff and finer grids changed none by over 4%. In narrower gaps the spin reaches further, and the errors are larger: for Se⁺ in Si, in PBEsol, 512 sites on a mesh changed the nearest Si's coupling by about 20%, and a weaker one by over a factor of two. Each PAW file was tested on a few small radicals or free ions, against all-electron X2C in PySCF in the same functional, with the coupling's operator by our own code. Each isotope below has VASP's error in a for the worst test with s-like spin, and for the worst with pure p or d spin, whose a comes from polarisation alone, where there was such a test. Those errors are percentages of the all-electron HSE06 value, and a positive one lies on the side away from zero. With p or d spin, much of r²SCAN's and PBEsol's difference from HSE06 in a is this error in the core's treatment, so b and the atoms' spins compare the functionals more fairly. The field gradients weren't tested in that way. Quadrupole couplings of B, Zn, Ga, Ge and In may be somewhat off. Searching 47 defects again, with three times the random moves, found a state that was over 0.1 eV lower at 5 of their 154 stable charges (3%), all in oxides.", "definitions": "Couplings are for H = S·A·I, with the state's whole spin S, and include the sign of the isotope's magnetic moment. The isotropic part a is the contact term. The axial part b is half of the dipolar principal value of largest size, so an axial tensor has a + 2b along its axis and a − b across it. At g = 2, 28.0 MHz splits a line by 1 mT. Vzz is the electric field gradient's principal value of largest size, and η is |Vxx − Vyy|/|Vzz|. In the methods other than HSE06, b and Vzz are from the principal values whose axes lie nearest to HSE06's. An atom's spin is the net spin, in electrons, of all the space that is nearer to it than to any other atom, so a vacancy's is shared among its neighbours. The parts by angular momentum are those within its PAW sphere, which misses much of a diffuse orbital and can take in some of a neighbour's. Places are in Å from the defect's middle. They and the axes are in the Cartesian frame of the primitive cell below. A small v is a vacancy.", "notes": ["In the search this charge was never the lowest, at any Fermi level in the gap, so it would be seen only out of equilibrium, as after light or irradiation."], "structure_in_HSE06": {"in_words": "One Bi lies on a 7-fold site of La, with 3 O at 2.30 to 2.31 Å. Of the host's other atoms, these have drawn together: O–La from 3.68 to 2.61 Å.", "atoms_as_element_x_y_z_spin": ["Bi 0.00 0.00 0.00 0.52", "O 0.00 2.22 0.63 0.07", "O 1.92 -1.11 0.63 0.07", "O -1.92 -1.11 0.63 0.07", "O 2.21 1.29 -1.55 0.03", "O -2.21 1.29 -1.56 0.03", "O 0.00 -2.59 -1.54 0.03", "O 0.00 0.00 3.41 0.07", "O 0.00 -0.04 -3.67 0.04", "La 0.00 2.24 -2.98 0.01", "La -1.98 -1.15 -3.02 0.01", "La 1.98 -1.15 -3.02 0.01"]}, "spin_on_all_atoms_by_element": {"HSE06": {"Bi": 0.52, "La": 0.06, "O": 0.42}, "DD-PBE0": {"Bi": 0.51, "La": 0.06, "O": 0.43}, "r²SCAN": {"Bi": 0.51, "La": 0.07, "O": 0.43}, "PBEsol": {"Bi": 0.46, "La": 0.1, "O": 0.44}}, "isotopes": {"²⁰⁹Bi": {"I": "9/2", "γ/2π_MHz/T": 6.962, "Q_barn": -0.516, "natural_abundance_percent": 100.0, "tests_on_radicals": {"with s-like spin": {"all_electron_a_in_HSE06_MHz": 4787, "VASP's_error_percent": {"HSE06": 11, "r²SCAN": 16, "PBEsol": 15}}, "with pure p spin": {"all_electron_a_in_HSE06_MHz": -1416, "VASP's_error_percent": {"HSE06": 11, "r²SCAN": 11, "PBEsol": 9}}, "VASP's_error_in_b_in_HSE06_percent": 3}}, "¹⁷O": {"I": "5/2", "γ/2π_MHz/T": -5.774, "Q_barn": -0.0256, "natural_abundance_percent": 0.038, "tests_on_radicals": {"with s-like spin": {"all_electron_a_in_HSE06_MHz": -275, "VASP's_error_percent": {"HSE06": 3, "r²SCAN": 15, "PBEsol": 6}}, "with pure p spin": {"all_electron_a_in_HSE06_MHz": -58.8, "VASP's_error_percent": {"HSE06": 5, "r²SCAN": 69, "PBEsol": 19}}, "VASP's_error_in_b_in_HSE06_percent": 2}}, "¹³⁹La": {"I": "7/2", "γ/2π_MHz/T": 6.061, "Q_barn": 0.2, "natural_abundance_percent": 99.91, "tests_on_radicals": {"with pure d spin": "none", "with s-like spin": {"all_electron_a_in_HSE06_MHz": 2920, "VASP's_error_percent": {"HSE06": -8, "r²SCAN": -11, "PBEsol": -17}}, "VASP's_error_in_b_in_HSE06_percent": -2}}}, "about_the_shells": "No symmetry was imposed on the runs. The approximate point group has those of the crystal's operations that keep the nearby atoms within 0.07 Å (0.2 Å in a flexible network, if its bonds match), and the main spins and their couplings within 15%, in HSE06 or on a mesh if one was run. Spins and tensors are averaged over it, since the supercell and its k-point often have less symmetry than the defect. Where they split like nuclei by more than that, the group found is too low. A shell is the nuclei of one element that lie about as far from the defect's middle and whose principal values match within about 5% of the largest, by symmetry or by chance. Its values are their mean, and its place, neighbours and axis are those of one of them. Only the defect's own atoms, those with the most spin and the most strongly coupled are given, and none that lies nearly as close to the defect's image in the next cell. The values are for one frozen structure, whose spin can be gathered on fewer atoms than ESR finds. A real centre that hops or tunnels between like distortions shows their average, and one on another of the host's sites may differ.", "approximate_point_group": "Cs", "shells": [{"nucleus": "²⁰⁹Bi", "count": 1, "role": "the defect's own and the one with the most spin in HSE06", "place_Å": "0.00 0.00 0.00", "neighbours": "3 O at 2.30 to 2.31 Å", "spin_on_each_atom": {"HSE06": 0.518, "DD-PBE0": 0.513, "r²SCAN": 0.506, "PBEsol": 0.461}, "spin_in_its_sphere_in_HSE06": {"s": 0.007, "p": 0.344, "d": 0.002}, "isotropic_a_MHz": {"HSE06": -711, "DD-PBE0": -624, "r²SCAN": -1140, "PBEsol": -204}, "axial_b_MHz": {"HSE06": 719, "DD-PBE0": 712, "r²SCAN": 707, "PBEsol": 627}, "principal_values_in_HSE06_MHz": [-1430, -1430, 726], "axis_of_b_in_HSE06": "0.00 0.00 1.00"}, {"nucleus": "¹⁷O", "count": 3, "place_Å": "-1.92 -1.11 0.63", "from_the_nearest_atom_with_the_most_spin_Å": 2.31, "neighbours": "1 Bi at 2.31 Å and 3 La at 2.40 to 2.48 Å", "spin_on_each_atom": {"HSE06": 0.071, "DD-PBE0": 0.072, "r²SCAN": 0.071, "PBEsol": 0.071}, "spin_in_its_sphere_in_HSE06": {"s": 0.004, "p": 0.043}, "isotropic_a_MHz": {"HSE06": -31.2, "DD-PBE0": -30.9, "r²SCAN": -34.4, "PBEsol": -27.1}, "core's_part_of_a_in_HSE06_MHz": 6.92, "axial_b_MHz": {"HSE06": -9.57, "DD-PBE0": -9.59, "r²SCAN": -9.49, "PBEsol": -8.64}, "principal_values_in_HSE06_MHz": [-50.3, -21.7, -21.4], "axis_of_b_in_HSE06": "0.76 0.44 0.48", "quadrupole_coupling_eQVzz/h_MHz": {"HSE06": -2.45, "DD-PBE0": -2.44, "r²SCAN": -2.47, "PBEsol": -2.4}, "η_in_HSE06": 0.18}, {"nucleus": "¹⁷O", "count": 1, "place_Å": "0.00 0.00 3.41", "from_the_nearest_atom_with_the_most_spin_Å": 3.41, "neighbours": "4 La at 2.35 to 2.61 Å", "spin_on_each_atom": {"HSE06": 0.067, "DD-PBE0": 0.067, "r²SCAN": 0.069, "PBEsol": 0.068}, "spin_in_its_sphere_in_HSE06": {"s": 0.003, "p": 0.032}, "isotropic_a_MHz": {"HSE06": -25.6, "DD-PBE0": -25.4, "r²SCAN": -28.5, "PBEsol": -22.6}, "core's_part_of_a_in_HSE06_MHz": 5.07, "axial_b_MHz": {"HSE06": -6.38, "DD-PBE0": -6.45, "r²SCAN": -7.03, "PBEsol": -6.19}, "principal_values_in_HSE06_MHz": [-38.4, -19.3, -19.2], "axis_of_b_in_HSE06": "0.00 0.00 1.00", "quadrupole_coupling_eQVzz/h_MHz": {"HSE06": -1.27, "DD-PBE0": -1.28, "r²SCAN": -1.26, "PBEsol": -1.32}, "η_in_HSE06": 0.02}, {"nucleus": "¹⁷O", "count": 2, "place_Å": "2.21 1.29 -1.56", "from_the_nearest_atom_with_the_most_spin_Å": 2.99, "neighbours": "5 La at 2.47 to 2.86 Å", "spin_on_each_atom": {"HSE06": 0.032, "DD-PBE0": 0.032, "r²SCAN": 0.032, "PBEsol": 0.034}, "spin_in_its_sphere_in_HSE06": {"s": 0.002, "p": 0.017}, "isotropic_a_MHz": {"HSE06": -13.4, "DD-PBE0": -13.2, "r²SCAN": -14.5, "PBEsol": -11.1}, "core's_part_of_a_in_HSE06_MHz": 2.78, "axial_b_MHz": {"HSE06": -3.49, "DD-PBE0": -3.53, "r²SCAN": -3.72, "PBEsol": -3.54}, "principal_values_in_HSE06_MHz": [-20.4, -9.94, -9.92], "axis_of_b_in_HSE06": "0.82 0.51 -0.24", "quadrupole_coupling_eQVzz/h_MHz": {"HSE06": 0.51, "DD-PBE0": 0.5, "r²SCAN": 0.4, "PBEsol": 0.41}, "η_in_HSE06": 0.42}, {"nucleus": "¹⁷O", "count": 1, "place_Å": "0.00 -2.59 -1.54", "from_the_nearest_atom_with_the_most_spin_Å": 3.01, "neighbours": "5 La at 2.49 to 2.85 Å", "spin_on_each_atom": {"HSE06": 0.03, "DD-PBE0": 0.03, "r²SCAN": 0.03, "PBEsol": 0.032}, "spin_in_its_sphere_in_HSE06": {"s": 0.002, "p": 0.016}, "isotropic_a_MHz": {"HSE06": -12.9, "DD-PBE0": -12.7, "r²SCAN": -14.0, "PBEsol": -10.8}, "core's_part_of_a_in_HSE06_MHz": 2.53, "axial_b_MHz": {"HSE06": -3.22, "DD-PBE0": -3.25, "r²SCAN": -3.44, "PBEsol": -3.24}, "principal_values_in_HSE06_MHz": [-19.3, -9.67, -9.65], "axis_of_b_in_HSE06": "0.00 0.97 0.22", "quadrupole_coupling_eQVzz/h_MHz": {"HSE06": 0.53, "DD-PBE0": 0.52, "r²SCAN": 0.43, "PBEsol": 0.45}, "η_in_HSE06": 0.08}, {"nucleus": "¹³⁹La", "count": 1, "place_Å": "0.00 0.00 6.02", "from_the_nearest_atom_with_the_most_spin_Å": 6.02, "neighbours": "8 O at 2.35 to 2.91 Å", "spin_on_each_atom": {"HSE06": 0.003, "DD-PBE0": 0.003, "r²SCAN": 0.004, "PBEsol": 0.005}, "spin_in_its_sphere_in_HSE06": {"d": 0.002, "f": 0.001}, "isotropic_a_MHz": {"HSE06": 11.6, "DD-PBE0": 12.0, "r²SCAN": 14.3, "PBEsol": 15.6}, "axial_b_MHz": {"HSE06": 1.18, "DD-PBE0": 1.21, "r²SCAN": 1.35, "PBEsol": 1.41}, "principal_values_in_HSE06_MHz": [14.0, 10.5, 10.4], "axis_of_b_in_HSE06": "0.00 -0.02 1.00"}, {"nucleus": "¹³⁹La", "count": 1, "place_Å": "0.00 -0.03 -6.10", "from_the_nearest_atom_with_the_most_spin_Å": 6.1, "neighbours": "7 O at 2.33 to 2.79 Å", "spin_on_each_atom": {"HSE06": 0.002, "DD-PBE0": 0.002, "r²SCAN": 0.002, "PBEsol": 0.003}, "spin_in_its_sphere_in_HSE06": {"d": 0.001}, "isotropic_a_MHz": {"HSE06": 12.5, "DD-PBE0": 12.8, "r²SCAN": 13.4, "PBEsol": 14.0}, "axial_b_MHz": {"HSE06": 0.44, "DD-PBE0": 0.44, "r²SCAN": 0.45, "PBEsol": 0.45}, "principal_values_in_HSE06_MHz": [13.4, 12.1, 12.1], "axis_of_b_in_HSE06": "0.00 0.08 1.00"}, {"nucleus": "¹⁷O", "count": 1, "place_Å": "0.00 -0.04 -3.67", "from_the_nearest_atom_with_the_most_spin_Å": 3.67, "neighbours": "4 La at 2.36 to 2.44 Å", "spin_on_each_atom": {"HSE06": 0.035, "DD-PBE0": 0.035, "r²SCAN": 0.035, "PBEsol": 0.036}, "spin_in_its_sphere_in_HSE06": {"s": 0.001, "p": 0.014}, "isotropic_a_MHz": {"HSE06": -5.44, "DD-PBE0": -5.3, "r²SCAN": -6.77, "PBEsol": -3.71}, "core's_part_of_a_in_HSE06_MHz": 2.34, "axial_b_MHz": {"HSE06": -2.88, "DD-PBE0": -2.92, "r²SCAN": -3.22, "PBEsol": -2.83}, "principal_values_in_HSE06_MHz": [-11.2, -2.57, -2.55], "axis_of_b_in_HSE06": "0.00 0.00 1.00", "quadrupole_coupling_eQVzz/h_MHz": {"HSE06": -0.23, "DD-PBE0": -0.23, "r²SCAN": -0.19, "PBEsol": -0.24}, "η_in_HSE06": 0.28}], "agreement_between_methods": {"about": "Each is against HSE06. The overlap is 1 − Σ|s − s′|/Σ(|s| + |s′|) over all atoms, and is 1 where their spins are the same. The counts and the mean are over the shells above that have a principal value of 5 MHz or more in HSE06, and the mean is of the changes' sizes, in the principal value whose axis lies nearest to that of HSE06's largest. DD-PBE0 has nearly HSE06's share of exact exchange in this host, so their agreement is little test.", "DD-PBE0": {"overlap_of_the_atoms'_spins": 0.99, "shells_with_the_same_sign_of_a": "8 of 8", "same_strongest_shell": true, "mean_change_in_the_largest_principal_value_percent": 2}, "r²SCAN": {"overlap_of_the_atoms'_spins": 0.99, "shells_with_the_same_sign_of_a": "8 of 8", "same_strongest_shell": true, "mean_change_in_the_largest_principal_value_percent": 13}, "PBEsol": {"overlap_of_the_atoms'_spins": 0.94, "shells_with_the_same_sign_of_a": "8 of 8", "same_strongest_shell": true, "mean_change_in_the_largest_principal_value_percent": 18}}, "host_crystal": {"space_group": "P-3m1", "primitive_cell_Å": ["3.9352 0.0000 0.0000", "-1.9676 3.4080 0.0000", "0.0000 0.0000 6.1270"], "supercell_matrix": [[2, 4, 0], [2, -2, 0], [-1, -2, -2]], "nearest_image_Å": 13.6}, "run_times": ["a rough start in PBEsol or PBEsol+U, an HSE06 relaxation, and the couplings in HSE06 and then in the three other methods, in VASP (120 atoms): 16,717 s on 16 vCPUs (AMD EPYC)."]}